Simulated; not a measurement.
{"formula": "Tl3RuBr6", "space_group": "P2_1/c", "property": "orbital make-up of the electronic states", "method": {"name": "r²SCAN+rVV10, with Löwdin's projections of the states", "program": "our DFT code", "known_error": "In our tests on 61 crystals, our DFT code and VASP agreed within 0.05 eV on a centre and 1 point on a share nine times in ten, but another choice of orbitals often changes a share by 10 to 60% of itself, and typically moves a centre by 0.1 eV, or by 0.3 for an early metal's d and 0.7 for a metal's p."}, "notes": ["Our DFT code projects the states on free atoms' orbitals, made orthogonal by Löwdin's method, and our own script averages over energy, so counts and shares are approximate.", "A shell's centre is the mean energy of the middle 80% of its filled states, over all its element's atoms, and its marks are the means around their 10% and 90% points. Its count includes its share of the bonds, so a formally empty shell has one too.", "Energies are from the valence-band top, and states are counted down to −12 eV, or −17 for Tl 6s, Tl 6p and Br 4p. A shell may have gaps between its marks, so its centre is a mean and needn't be a level. Weight in a distant band can pull a mark far out, and the centre too.", "The shares of the highest filled and the lowest empty state are means over any states that are degenerate with them. Those within 0.3 eV can differ, since a flatter band nearby can outweigh that state.", "The rest of the states lies in shells that aren't named, such as most elements' outer s, or in no orbital, as between the atoms. Most metals' empty p shells aren't projected on, so their neighbours' counts and shares take in part of that weight.", "These states are calculated without spin–orbit coupling, which would split Br 4p and Tl 6p.", "The remaining notes are on the crystal's structure and ground state.", "Without a U, the gap in r²SCAN+rVV10 of a compound with moments on an open d shell can be several times too narrow.", "The magnetic orders were compared without spin–orbit coupling, which is strong on Ru, and can change which is lowest.", "r²SCAN+rVV10 can choose the wrong magnetic order, or give one to a crystal that really has none."], "caution": "The crystal's structure or ground state is in some doubt; see the notes after the results.", "structure": {"cell": {"a": 6.986, "b": 8.283, "c": 12.472, "beta": 120.7}, "sites": [["Tl", "2a", 0, 0, 0], ["Tl", "4e", 0.2028, 0.0952, 0.7568], ["Ru", "2d", 0.5, 0, 0.5], ["Br", "4e", 0.1544, 0.1453, 0.461], ["Br", "4e", 0.2989, 0.7326, 0.4383], ["Br", "4e", 0.401, 0.0444, 0.2777]], "relaxed_in": "r²SCAN+rVV10", "starting_structure": "a calculated one from the Alexandria database"}, "values": {"filled_shells": {"Tl 6s": {"electrons_per_atom": 1.9, "centre_eV": -4.37, "lower_mark_eV": -6.0, "upper_mark_eV": -1.3}, "Tl 6p": {"electrons_per_atom": 0.9, "centre_eV": null, "lower_mark_eV": null, "upper_mark_eV": -1.4}, "Ru 4d": {"electrons_per_atom": 6.8, "centre_eV": -2.22, "lower_mark_eV": -4.5, "upper_mark_eV": -0.2}, "Br 4p": {"electrons_per_atom": 5.3, "centre_eV": -2.84, "lower_mark_eV": -4.8, "upper_mark_eV": -1.3}}, "shares_within_0.3_eV_of_the_valence_band_top_percent": {"Ru 4d": 66, "Br 4p": 26, "Tl 6p": 4, "Tl 6s": 3, "the rest": 1}, "shares_within_0.3_eV_of_the_conduction_band_bottom_percent": {"Ru 4d": 75, "Br 4p": 19, "Tl 6p": 4, "Tl 6s": 2, "the rest": 1}, "shares_of_the_highest_filled_state_percent": {"Ru 4d": 65, "Br 4p": 29, "Tl 6s": 4, "Tl 6p": 2, "the rest": 1}, "shares_of_the_lowest_empty_state_percent": {"Ru 4d": 80, "Br 4p": 14, "Tl 6p": 5, "the rest": 1}, "other_spins_edge_below_the_valence_band_top_eV": 0.26, "other_spins_edge_above_the_conduction_band_bottom_eV": 0.84, "top_and_bottom_have_opposite_spins": false}, "ground_state": {"method": "r²SCAN+rVV10", "program": "our DFT code", "energy_above_hull_meV_per_atom": 42, "magnetic_order": "ferromagnetic", "kind_of_order_is_decided_in_this_method": false}, "notes_on_the_results": {"notes": ["Part of Tl 6p lies far down, among the s bands, which pull its lower mark down to −15.2 eV, and can pull its centre too, which comes out at −5.17 eV, so neither is given as a value.", "The remaining notes are on the crystal's structure and ground state.", "The magnetic order is undecided, since the lowest states are too close to rank with confidence.", "The gap depends on the order: in r²SCAN+rVV10 and on the same k-points, another state, with opposed spins and no net moment, has a gap that is 0.06 eV wider."]}, "run_times": {"this_property": ["Our DFT code, r²SCAN+rVV10 single point with density of states (20 atoms, 60 k-points, 336-point k-mesh for the density of states, spin-polarised): 4.5 min on 16 vCPUs (Intel Xeon)."]}}